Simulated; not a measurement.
{"formula": "Mn2Hf3S8", "space_group": "C2/m", "property": "orbital make-up of the electronic states", "method": {"name": "r²SCAN, with Löwdin's projections of the states", "program": "our DFT code", "known_error": "In our tests on 61 crystals, our DFT code and VASP agreed within 0.05 eV on a centre and 1 point on a share nine times in ten, but another choice of orbitals often changes a share by 10 to 60% of itself, and typically moves a centre by 0.1 eV, or by 0.3 for an early metal's d and 0.7 for a metal's p."}, "notes": ["Our DFT code projects the states on free atoms' orbitals, made orthogonal by Löwdin's method, and our own script averages over energy, so counts and shares are approximate.", "A shell's centre is the mean energy of the middle 80% of its filled states, over all its element's atoms, and its marks are the means around their 10% and 90% points. Its count includes its share of the bonds, so a formally empty shell has one too.", "Energies are from the valence-band top, and states are counted down to −12 eV, or −17 for Hf 5d and S 3p. A shell may have gaps between its marks, so its centre is a mean and needn't be a level. Weight in a distant band can pull a mark far out, and the centre too.", "The shares of the highest filled and the lowest empty state are means over any states that are degenerate with them. Those within 0.3 eV can differ, since a flatter band nearby can outweigh that state.", "The rest of the states lies in shells that aren't named, such as most elements' outer s, or in no orbital, as between the atoms. Most metals' empty p shells aren't projected on, so their neighbours' counts and shares take in part of that weight.", "These states are calculated without spin–orbit coupling, which would split Hf 5d.", "The remaining notes are on the crystal's structure and ground state.", "r²SCAN can choose the wrong magnetic order, or give one to a crystal that really has none."], "caution": "The crystal's structure or ground state is in some doubt; see the notes after the results.", "values": {"filled_shells": {"Mn 3d": {"electrons_per_atom": 5.3, "centre_eV": -3.01, "lower_mark_eV": -4.5, "upper_mark_eV": -1.2}, "Hf 5d": {"electrons_per_atom": 2.6, "centre_eV": null, "lower_mark_eV": null, "upper_mark_eV": -1.8}, "S 3p": {"electrons_per_atom": 4.8, "centre_eV": -3.11, "lower_mark_eV": -5.0, "upper_mark_eV": -1.3}}, "shares_within_0.3_eV_of_the_valence_band_top_percent": {"S 3p": 61, "Mn 3d": 26, "Hf 5d": 10, "the rest": 3}, "shares_within_0.3_eV_of_the_conduction_band_bottom_percent": {"Hf 5d": 70, "S 3p": 11, "Mn 3d": 9, "the rest": 9}, "shares_of_the_highest_filled_state_percent": {"S 3p": 62, "Mn 3d": 25, "Hf 5d": 12, "the rest": 1}, "shares_of_the_lowest_empty_state_percent": {"Hf 5d": 72, "Mn 3d": 11, "S 3p": 9, "the rest": 9}}, "structure": {"cell": {"a": 12.002, "b": 7.289, "c": 6.407, "beta": 95.86}, "sites": [["Mn", "4i", 0.2822, 0, 0.9371], ["Hf", "2a", 0, 0, 0], ["Hf", "4h", 0, 0.254, 0.5], ["S", "4i", 0.1173, 0, 0.3493], ["S", "4i", 0.3813, 0, 0.6271], ["S", "8j", 0.1262, 0.2385, 0.851]], "relaxed_in": "r²SCAN", "starting_structure": "a calculated one from the Alexandria database"}, "ground_state": {"method": "r²SCAN", "program": "our DFT code", "energy_above_hull_meV_per_atom": 40, "magnetic_order": "antiferromagnetic"}, "notes_on_the_results": {"notes": ["Part of Hf 5d lies far down, among the s bands, which pull its lower mark down to −12.2 eV, and can pull its centre too, which comes out at −4.41 eV, so neither is given as a value.", "The remaining notes are on the crystal's structure and ground state.", "Without a U, the gap in r²SCAN of a compound with moments on an open d shell can be several times too narrow."]}, "run_times": {"this_property": ["Our DFT code, r²SCAN single point with density of states (26 atoms, 60 k-points, 360-point k-mesh for the density of states, spin-polarised): 1.9 min on 16 vCPUs (AMD EPYC)."]}}